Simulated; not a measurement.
{"material": "β-AlIn₀.₂₅Ga₀.₇₅O₃/β-Al₁.₂₅In₀.₅Ga₀.₂₅O₃ on β-AlIn₀.₂₅Ga₀.₇₅O₃(001)", "family": "junctions of β-Ga₂O₃'s alloys", "design": {"substrate": "beta-AlIn0.25Ga0.75O3", "face": "001", "first": "beta-AlIn0.25Ga0.75O3", "second": "beta-Al1.25In0.5Ga0.25O3"}, "junction": "β-AlIn₀.₂₅Ga₀.₇₅O₃/β-Al₁.₂₅In₀.₅Ga₀.₂₅O₃ on β-AlIn₀.₂₅Ga₀.₇₅O₃(001)", "structure": "β-gallia", "substrate": "β-AlIn₀.₂₅Ga₀.₇₅O₃", "face": "(001)", "method": {"program": "dft", "version": "0.2.0 for most permittivities and relaxations of superlattices", "settings": "PAW at 520 eV. Each layer is relaxed in r²SCAN as a strained bulk crystal. Its band edges are those of a dielectric-dependent hybrid, which is PBE0 with its share of exact exchange set once to the inverse of the layer's electronic permittivity in r²SCAN. r²SCAN adds the shifts from a finer k-mesh and from spin–orbit coupling. The potentials at the atoms of an r²SCAN superlattice line up the two layers, whose middles are held while the interfaces relax, and the barriers are the mean of its two interfaces'."}, "check_against_measurements": {"summary": "The barrier for electrons was compared with 10 measured junctions of β-(Al,Ga)₂O₃ on β-Ga₂O₃ (Bhuiyan et al., 2020, 2021 and 2023; Wakabayashi et al., 2018), each a valence offset from photoemission plus measured gaps, with up to 52% Al, which was rounded to eighths. Its mean error was 0.07 eV in a value and 0.12 eV in a change between two junctions, but nine of the ten come from one laboratory and are uncertain by 0.15 to 0.2 eV, and four are on (100), which isn't offered here since its calculated value depends by up to 0.2 eV on where the alloy's cell is cut. The barrier for holes, on which the type of alignment rests, failed its check, and the face's effect, alloys with In or more Al, other substrates and the gaps are unchecked.", "properties": {"barrier for electrons": {"bar": "met", "least_change_taken_as_resolved": "0.2 eV"}}, "failed": {"barrier for holes": "an error in a change of 0.133 eV, against a bar of 0.06 and 0.125 for predicting no change"}}, "warnings": "An alloy is one small ordered cell, the interfaces are undoped, and the atoms don't vibrate. Whether a layer could be grown, or would relax its strain, separate or take another structure, is untested.", "definitions": "The barrier for electrons is the second layer's conduction edge less the first's, and that for holes is the first's valence edge less the second's. Of the four methods, the last is the result, and the only one that the check against measurements speaks of. The substrate only sets the lattice in the plane. Strain is positive under tension, against a lattice that in an alloy is interpolated linearly between calculated ones.", "barriers_from_the_first_layer_into_the_second_eV": {"r²SCAN": {"electrons": -0.113, "holes": -0.054}, "HSE06": {"electrons": -0.146, "holes": -0.061}, "dielectric-dependent hybrid": {"electrons": -0.13, "holes": -0.02}, "that hybrid with spin–orbit coupling": {"electrons": -0.13, "holes": -0.019}}, "calculated_alignment": "between straddling and staggered, as one barrier is under 0.1 eV", "layers": [{"material": "β-AlIn₀.₂₅Ga₀.₇₅O₃", "is_an_ordered_model_of_an_alloy": true, "strains_along_the_cell_vectors_in_the_plane_percent": [0.0, 0.0], "principal_strains_in_the_plane_percent": [0.0, 0.0], "strain_along_the_growth_percent": 0.26, "mean_bonds_A": {"In–O": 2.13, "Al–O": 1.952, "Ga–O in tetrahedra": 1.84, "Al–O in tetrahedra": 1.796}, "electronic_permittivity_r2scan": 3.4, "share_of_exact_exchange": 0.294, "orbitals_of_the_edges_r2scan": {"valence": {"O 2p": 0.98, "Al 3p": 0.007}, "conduction": {"O 2s": 0.286, "O 2p": 0.091, "In 5s": 0.165, "Al 3s": 0.138, "Al 3p": 0.008, "Ga 4s": 0.297, "Ga 4p": 0.012}}, "gap_eV": {"r²SCAN": 3.461, "HSE06": 4.567, "dielectric-dependent hybrid": 5.752, "that hybrid with spin–orbit coupling": 5.753}, "structure_before_relaxing_A": {"symbols": ["O", "O", "O", "O", "O", "O", "O", "O", "O", "O", "O", "O", "In", "Al", "Al", "Al", "Ga", "Ga", "Al", "Ga"], "cell": [[12.213, 0.0, 0.0], [0.0, 3.021, 0.0], [-1.3407, 0.0, 5.608994]], "positions": [[1.867668, 0.0, 0.616989], [7.974168, 1.5105, 0.616989], [5.713088, 0.0, 1.441511], [11.819588, 1.5105, 1.441511], [9.514265, 0.0, 2.45113], [3.407765, 1.5105, 2.45113], [1.358035, 0.0, 3.157864], [7.464535, 1.5105, 3.157864], [5.159212, 0.0, 4.167482], [-0.947288, 1.5105, 4.167482], [9.004632, 0.0, 4.992005], [2.898132, 1.5105, 4.992005], [7.6396, 0.0, 1.761224], [1.5331, 1.5105, 1.761224], [3.2327, 0.0, 3.84777], [9.3392, 1.5105, 3.84777], [10.838986, 0.0, 1.149844], [4.732486, 1.5105, 1.149844], [0.033313, 0.0, 4.45915], [6.139813, 1.5105, 4.45915]]}, "structure_after_relaxing_A": {"symbols": ["O", "O", "O", "O", "O", "O", "O", "O", "O", "O", "O", "O", "In", "Al", "Al", "Al", "Ga", "Ga", "Al", "Ga"], "cell": [[12.213, 0.0, 0.0], [0.0, 3.021, 0.0], [-1.361037, 0.0, 5.623855]], "positions": [[1.814339, 0.0, 0.631163], [8.049692, 1.5105, 0.45228], [5.5299, 0.0, 1.360601], [11.905723, 1.5105, 1.499778], [9.663769, 0.0, 2.595006], [3.273381, 1.5105, 2.434654], [1.315947, 0.0, 3.191006], [7.547454, 1.5105, 3.334415], [5.007319, 0.0, 4.082457], [-0.859275, 1.5105, 4.254388], [9.188785, 0.0, 5.036431], [2.840918, 1.5105, 4.886369], [7.609742, 0.0, 1.796691], [1.491339, 1.5105, 1.782598], [3.136424, 0.0, 3.781387], [9.48557, 1.5105, 3.948454], [10.915428, 0.0, 1.206743], [4.534145, 1.5105, 1.057002], [0.049963, 0.0, 4.508423], [6.019066, 1.5105, 4.398702]]}}, {"material": "β-Al₁.₂₅In₀.₅Ga₀.₂₅O₃", "is_an_ordered_model_of_an_alloy": true, "strains_along_the_cell_vectors_in_the_plane_percent": [-1.02, -1.02], "principal_strains_in_the_plane_percent": [-1.02, -1.02], "strain_along_the_growth_percent": 1.19, "mean_bonds_A": {"In–O": 2.131, "Al–O": 1.964, "Al–O in tetrahedra": 1.778, "Ga–O in tetrahedra": 1.82}, "electronic_permittivity_r2scan": 3.32, "share_of_exact_exchange": 0.301, "orbitals_of_the_edges_r2scan": {"valence": {"O 2s": 0.005, "O 2p": 0.97, "Al 3p": 0.018}, "conduction": {"O 2s": 0.273, "O 2p": 0.118, "In 5s": 0.273, "In 5p": 0.022, "Al 3s": 0.167, "Al 3p": 0.009, "Ga 4s": 0.138}}, "gap_eV": {"r²SCAN": 3.295, "HSE06": 4.361, "dielectric-dependent hybrid": 5.602, "that hybrid with spin–orbit coupling": 5.604}, "structure_before_relaxing_A": {"symbols": ["O", "O", "O", "O", "O", "O", "O", "O", "O", "O", "O", "O", "In", "Al", "In", "Al", "Al", "Al", "Al", "Ga"], "cell": [[12.213, 0.0, 0.0], [0.0, 3.021, 0.0], [-1.31056, 0.0, 5.68254]], "positions": [[1.870983, 0.0, 0.625079], [7.977483, 1.5105, 0.625079], [5.720834, 0.0, 1.460413], [11.827334, 1.5105, 1.460413], [9.527436, 0.0, 2.48327], [3.420936, 1.5105, 2.48327], [1.375004, 0.0, 3.19927], [7.481504, 1.5105, 3.19927], [5.181606, 0.0, 4.222127], [-0.924894, 1.5105, 4.222127], [9.031457, 0.0, 5.05746], [2.924957, 1.5105, 5.05746], [7.649064, 0.0, 1.784317], [1.542564, 1.5105, 1.784317], [3.253376, 0.0, 3.898222], [9.359876, 1.5105, 3.898222], [10.845165, 0.0, 1.164921], [4.738665, 1.5105, 1.164921], [0.057275, 0.0, 4.517619], [6.163775, 1.5105, 4.517619]]}, "structure_after_relaxing_A": {"symbols": ["O", "O", "O", "O", "O", "O", "O", "O", "O", "O", "O", "O", "In", "Al", "In", "Al", "Al", "Al", "Al", "Ga"], "cell": [[12.213, 0.0, 0.0], [0.0, 3.021, 0.0], [-1.258038, 0.0, 5.715138]], "positions": [[1.678351, -0.0, 0.553661], [8.128439, 1.5105, 0.588508], [5.546565, 0.0, 1.429041], [11.789021, 1.5105, 1.42934], [9.755085, -0.0, 2.603976], [3.283683, 1.5105, 2.255851], [1.203677, -0.0, 3.111213], [7.70453, 1.5105, 3.437944], [5.338521, -0.0, 4.229243], [-0.824998, 1.5105, 4.280021], [9.28326, -0.0, 5.152363], [2.887498, 1.5105, 5.192763], [7.669031, 0.0, 1.919782], [1.400427, 1.5105, 1.681001], [3.240761, -0.0, 3.818046], [9.570781, 1.5105, 4.016789], [10.903266, -0.0, 1.192285], [4.650953, 1.5105, 1.128611], [0.046894, -0.0, 4.518541], [6.29388, 1.5105, 4.612406]]}}], "superlattice": {"thicknesses_A": {"β-Al₁.₂₅In₀.₅Ga₀.₂₅O₃": 14.3, "β-AlIn₀.₂₅Ga₀.₇₅O₃": 14.1}, "atoms_held": [1, 4, 7, 10, 13, 16, 19, 21, 23, 25, 26, 28, 31, 34, 37, 39, 41, 44, 46, 48, 51, 53, 54, 56, 58, 60, 63, 66, 69, 72, 75, 78, 80, 82, 85, 88, 91, 93, 95, 98], "structure_before_relaxing_A": {"symbols": ["O", "O", "O", "O", "O", "O", "O", "O", "O", "O", "O", "O", "O", "O", "O", "O", "O", "O", "O", "O", "O", "O", "O", "O", "O", "O", "O", "O", "O", "O", "In", "In", "In", "Al", "Al", "Al", "In", "In", "Al", "Al", "Al", "Al", "Al", "Al", "Al", "Al", "Al", "Al", "Ga", "Ga", "O", "O", "O", "O", "O", "O", "O", "O", "O", "O", "O", "O", "O", "O", "O", "O", "O", "O", "O", "O", "O", "O", "O", "O", "O", "O", "O", "O", "O", "O", "In", "In", "Al", "Al", "Al", "Al", "Al", "Al", "Al", "Al", "Ga", "Ga", "Ga", "Ga", "Al", "Al", "Al", "Ga", "Ga", "Ga"], "cell": [[12.213, 0.0, 0.0], [0.0, 3.021, 0.0], [5.665312, 0.0, 28.347482]], "positions": [[1.678351, 0.0, 0.553661], [12.633313, 0.0, 6.268799], [11.375275, 0.0, 11.983937], [8.128439, 1.5105, 0.588508], [6.870401, 1.5105, 6.303646], [5.612363, 1.5105, 12.018784], [5.546565, 0.0, 1.429041], [4.288527, 0.0, 7.144179], [3.030489, 0.0, 12.859317], [11.789021, 1.5105, 1.42934], [10.530983, 1.5105, 7.144478], [9.272945, 1.5105, 12.859616], [9.755085, 0.0, 2.603976], [8.497047, 0.0, 8.319114], [7.239009, 0.0, 14.034252], [3.283683, 1.5105, 2.255851], [2.025645, 1.5105, 7.970989], [12.980607, 1.5105, 13.686127], [1.203677, 0.0, 3.111213], [12.158639, 0.0, 8.826351], [7.70453, 1.5105, 3.437944], [6.446492, 1.5105, 9.153082], [5.338521, 0.0, 4.229243], [4.080483, 0.0, 9.944381], [11.388002, 1.5105, 4.280021], [10.129964, 1.5105, 9.995159], [9.28326, 0.0, 5.152363], [8.025222, 0.0, 10.867501], [2.887498, 1.5105, 5.192763], [13.84246, 1.5105, 10.907901], [7.669031, 0.0, 1.919782], [6.410993, 0.0, 7.63492], [5.152955, 0.0, 13.350058], [1.400427, 1.5105, 1.681001], [12.355389, 1.5105, 7.396139], [11.097351, 1.5105, 13.111277], [3.240761, 0.0, 3.818046], [1.982723, 0.0, 9.533184], [9.570781, 1.5105, 4.016789], [8.312743, 1.5105, 9.731927], [10.903266, 0.0, 1.192285], [9.645228, 0.0, 6.907423], [8.38719, 0.0, 12.622561], [4.650953, 1.5105, 1.128611], [3.392915, 1.5105, 6.843749], [14.347877, 1.5105, 12.558887], [12.259894, 0.0, 4.518541], [11.001856, 0.0, 10.233679], [6.29388, 1.5105, 4.612406], [5.035842, 1.5105, 10.327544], [10.201726, 0.0, 17.730936], [8.840689, 0.0, 23.354791], [4.224079, 1.5105, 17.552053], [15.076042, 1.5105, 23.175908], [13.917287, 0.0, 18.460374], [12.55625, 0.0, 24.084229], [8.08011, 1.5105, 18.599551], [6.719073, 1.5105, 24.223406], [5.838156, 0.0, 19.694779], [16.690119, 0.0, 25.318634], [11.660768, 1.5105, 19.534427], [10.299731, 1.5105, 25.158282], [11.064371, 0.0, 14.666924], [9.703334, 0.0, 20.290779], [8.342297, 0.0, 25.914634], [5.082878, 1.5105, 14.810333], [15.934841, 1.5105, 20.434188], [14.573804, 1.5105, 26.058043], [14.755743, 0.0, 15.558375], [13.394706, 0.0, 21.18223], [12.033669, 0.0, 26.806085], [8.889149, 1.5105, 15.730306], [7.528112, 1.5105, 21.354161], [6.167075, 1.5105, 26.978016], [6.724209, 0.0, 16.512349], [5.363172, 0.0, 22.136204], [16.215135, 0.0, 27.760059], [12.589342, 1.5105, 16.362287], [11.228305, 1.5105, 21.986142], [9.867268, 1.5105, 27.609997], [3.784129, 0.0, 18.896464], [14.636092, 0.0, 24.520319], [9.878726, 1.5105, 18.882371], [8.517689, 1.5105, 24.506226], [12.884848, 0.0, 15.257305], [11.523811, 0.0, 20.88116], [10.162774, 0.0, 26.505015], [7.020994, 1.5105, 15.424372], [5.659957, 1.5105, 21.048227], [16.51192, 1.5105, 26.672082], [7.089815, 0.0, 18.306516], [5.728778, 0.0, 23.930371], [12.921532, 1.5105, 18.156775], [11.560495, 1.5105, 23.78063], [9.798387, 0.0, 15.984341], [8.43735, 0.0, 21.608196], [7.076313, 0.0, 27.232051], [3.55449, 1.5105, 15.87462], [14.406453, 1.5105, 21.498475], [13.045416, 1.5105, 27.12233]]}, "structure_after_relaxing_A": {"symbols": ["O", "O", "O", "O", "O", "O", "O", "O", "O", "O", "O", "O", "O", "O", "O", "O", "O", "O", "O", "O", "O", "O", "O", "O", "O", "O", "O", "O", "O", "O", "In", "In", "In", "Al", "Al", "Al", "In", "In", "Al", "Al", "Al", "Al", "Al", "Al", "Al", "Al", "Al", "Al", "Ga", "Ga", "O", "O", "O", "O", "O", "O", "O", "O", "O", "O", "O", "O", "O", "O", "O", "O", "O", "O", "O", "O", "O", "O", "O", "O", "O", "O", "O", "O", "O", "O", "In", "In", "Al", "Al", "Al", "Al", "Al", "Al", "Al", "Al", "Ga", "Ga", "Ga", "Ga", "Al", "Al", "Al", "Ga", "Ga", "Ga"], "cell": [[12.213, 0.0, 0.0], [0.0, 3.021, 0.0], [5.665312, 0.0, 28.347482]], "positions": [[1.715871, 0.0, 0.587143], [12.633313, 0.0, 6.268799], [11.397398, 0.0, 12.018623], [7.988513, 1.5105, 0.496807], [6.870401, 1.5105, 6.303646], [5.626633, 1.5105, 12.007787], [5.497797, 0.0, 1.389554], [4.288527, 0.0, 7.144179], [2.989659, 0.0, 12.820782], [11.813336, 1.5105, 1.452847], [10.530983, 1.5105, 7.144478], [9.301114, 1.5105, 12.909559], [9.732303, 0.0, 2.583771], [8.497047, 0.0, 8.319114], [7.216559, 0.0, 14.017346], [3.292529, 1.5105, 2.230446], [2.025645, 1.5105, 7.970989], [12.990625, 1.5105, 13.830876], [1.216427, 0.0, 3.125886], [12.158639, 0.0, 8.826351], [7.690564, 1.5105, 3.408215], [6.446492, 1.5105, 9.153082], [5.342228, 0.0, 4.235008], [4.080483, 0.0, 9.944381], [11.379936, 1.5105, 4.268854], [10.129964, 1.5105, 9.995159], [9.28326, 0.0, 5.152363], [8.043569, 0.0, 10.879509], [2.887498, 1.5105, 5.192763], [13.795979, 1.5105, 10.917312], [7.638519, 0.0, 1.86168], [6.410993, 0.0, 7.63492], [5.102176, 0.0, 13.317397], [1.422924, 1.5105, 1.712231], [12.355389, 1.5105, 7.396139], [11.143412, 1.5105, 13.16558], [3.263106, 0.0, 3.806849], [1.982723, 0.0, 9.533184], [9.550744, 1.5105, 4.007419], [8.312743, 1.5105, 9.731927], [10.925845, 0.0, 1.226585], [9.645228, 0.0, 6.907423], [8.408202, 0.0, 12.62879], [4.62812, 1.5105, 1.035585], [3.392915, 1.5105, 6.843749], [14.284242, 1.5105, 12.588471], [12.259894, 0.0, 4.518541], [11.013226, 0.0, 10.249912], [6.29388, 1.5105, 4.612406], [5.0332, 1.5105, 10.323704], [10.203991, 0.0, 17.721439], [8.840689, 0.0, 23.354791], [4.207727, 1.5105, 17.546805], [15.076042, 1.5105, 23.175908], [13.917287, 0.0, 18.460374], [12.561083, 0.0, 24.080996], [8.08011, 1.5105, 18.599551], [6.726748, 1.5105, 24.218762], [5.838156, 0.0, 19.694779], [16.680537, 0.0, 25.324782], [11.660768, 1.5105, 19.534427], [10.302297, 1.5105, 25.167436], [11.02438, 0.0, 14.605472], [9.703334, 0.0, 20.290779], [8.352226, 0.0, 25.93399], [5.053542, 1.5105, 14.826151], [15.934841, 1.5105, 20.434188], [14.576872, 1.5105, 26.085606], [14.722745, 0.0, 15.532516], [13.394706, 0.0, 21.18223], [12.046704, 0.0, 26.803599], [8.899245, 1.5105, 15.717243], [7.528112, 1.5105, 21.354161], [6.139582, 1.5105, 26.934278], [6.742384, 0.0, 16.486027], [5.363172, 0.0, 22.136204], [16.218352, 0.0, 27.831091], [12.563843, 1.5105, 16.327481], [11.228305, 1.5105, 21.986142], [9.937042, 1.5105, 27.66537], [3.784129, 0.0, 18.896464], [14.643671, 0.0, 24.53023], [9.878726, 1.5105, 18.882371], [8.526654, 1.5105, 24.509068], [12.837978, 0.0, 15.197415], [11.523811, 0.0, 20.88116], [10.172531, 0.0, 26.531261], [7.048479, 1.5105, 15.385307], [5.659957, 1.5105, 21.048227], [16.48612, 1.5105, 26.716474], [7.089547, 0.0, 18.29064], [5.728778, 0.0, 23.930371], [12.912805, 1.5105, 18.134692], [11.560495, 1.5105, 23.78063], [9.800103, 0.0, 15.969928], [8.43735, 0.0, 21.608196], [7.033319, 0.0, 27.193572], [3.515157, 1.5105, 15.884548], [14.406453, 1.5105, 21.498475], [13.045652, 1.5105, 27.142287]]}}, "run_times": ["r²SCAN relaxation of a strained layer in the DFT code, 2 runs (20 atoms): 25 to 28 s each on 16 vCPUs (AMD EPYC).", "r²SCAN bands and permittivity of a strained layer in the DFT code, 2 runs (20 atoms): 78 to 90 s each on 16 vCPUs (AMD EPYC).", "r²SCAN, HSE06, dielectric-dependent hybrid and spin–orbit levels of a strained layer in the DFT code, 2 runs (20 atoms): 78 to 89 s each on 16 vCPUs (AMD EPYC).", "r²SCAN relaxation of the superlattice (100 atoms): 64 s on 16 vCPUs (AMD EPYC)."]}